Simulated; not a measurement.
{"formula": "ZnTi2(PO4)3", "space_group": "R-3c", "property": "refractive index and optical absorption", "method": {"name": "r²SCAN+U by independent particles, moved to HSE06's gap, without excitons, local fields, phonons or spin–orbit coupling", "program": "dft", "known_error": "We have no test on magnets, and in our tests on 54 other crystals with direct gaps over 1.2 eV, it missed the refractive index measured below the gap by 3% on average."}, "notes": ["In a magnet one shift for all transitions is crude, and those within an ion's own shell, which colour many such crystals, are missing.", "HSE06 can hold up moments and open a false gap in a compound that is really a metal, as many with one d electron or a mixed valence are.", "The onsets share the error of HSE06's gap. In our tests on seven magnetic oxides of Ti or V, HSE06's gap was 0.9 to 2.2 eV wider than the measured one.", "Coordinates of k are in the reciprocal axes of the conventional cell.", "The remaining notes are on the crystal's structure and ground state.", "r²SCAN+U can choose the wrong magnetic order, or give one to a crystal that really has none.", "A U can give moments to a compound with one d electron that really has none, as it does the metal SrVO₃, and VO₂, whose ions really pair."], "caution": "Some of these results are doubtful; see the notes after them.", "values": {"refractive_index_at_long_wavelengths": 2.8, "electronic_permittivity": 7.84, "refractive_index_at_589_nm": 1.76, "refractive_index_at_589_nm_by_polarisation": {"across c": 1.87, "along c": 1.53}, "birefringence_at_long_wavelengths": 2.161, "birefringence_at_589_nm": 0.339, "abbe_number": null, "onset_of_direct_absorption_at_1_per_μm_eV": 0.47, "onset_above_band_gap_eV": 0.01, "onset_of_direct_absorption_at_10_per_μm_eV": 0.52, "direct_absorption_at_589_nm_per_μm": 0, "efficiency_of_an_ideal_solar_cell_0.5_μm_thick_by_direct_absorption_percent": 3.9}, "structure": {"cell": {"a": 8.599, "c": 20.546}, "sites": [["Zn", "6b", 0, 0, 0], ["Ti", "12c", 0, 0, 0.144], ["P", "18e", 0.2959, 0, 0.25], ["O", "36f", 0.0079, 0.1982, 0.3107], ["O", "36f", 0.0167, 0.1826, 0.9246]], "relaxed_in": "r²SCAN+U (U = 1.4 eV on Ti)", "starting_structure": "a calculated one from the Materials Project"}, "ground_state": {"method": "r²SCAN+U", "program": "dft", "energy_above_hull_meV_per_atom": 17, "magnetic_order": "ferromagnetic", "kind_of_order_is_decided_in_this_method": false}, "notes_on_the_results": {"notes": ["Every transition is moved up by 0.21 eV, which makes the least direct gap 0.47 eV, as in HSE06. That is also its band gap.", "The transition across r²SCAN+U's least direct gap, at a point near k = (0, 0, 0.95), is weak: its Kane energy 2|p|²/m is 0.08 eV, as a mean over polarisations (0.00 across c and 0.25 along c). No transition at that point up to 3.0 eV higher has a mean Kane energy of 1 eV. But absorption is strong just above that gap, so the transition across the least direct gap doesn't describe the edge.", "Some polarisation reaches 1 per μm at 0.47 eV, and at 0.58 eV all of them do, a spread of 0.11 eV. By axis, it is first reached at 0.58 eV across c and 0.47 eV along c.", "Up to 7 eV, the mean ε₂, smoothed by 0.1 eV, has peaks of 13 at 0.6 eV, 0.13 at 1.5 eV, 0.72 at 3.8 eV and 2.7 at 5.2 eV.", "The mean index rises by 0.1323 from 656 to 486 nm, for an Abbe number of 5.8, which doesn't count, since the crystal absorbs at or near those wavelengths.", "Sunlight (AM1.5G) offers 66.8 mA/cm² above the band gap of 0.47 eV, of which a film 500 nm thick on a mirror, with no reflection at its front, absorbs 22.9. With only the radiative loss of a perfect absorber with that gap, a film's efficiency would be 3.9%.", "Where absorption is strong near so narrow a direct gap, a small error in that gap changes the index greatly, even at long wavelengths. So the index, the permittivity and any birefringence may be far off.", "The remaining notes are on the crystal's structure and ground state.", "The magnetic order is undecided, since the lowest states are too close to rank with confidence.", "The gap depends on the order: in r²SCAN+U and on the same k-points, another state, with opposed spins and no net moment, has a gap that is 0.05 eV wider."]}, "run_times": {"this_property": ["HSE06 single point with band energies, 3 runs (36 atoms, 16 k-points, spin-polarised): from 80 s (bands at 5 k-points) to 1.9 min (bands at 11 k-points) on 16 vCPUs (AMD EPYC), summing to 4.9 min.", "PBEsol+U single point, 2 runs (36 atoms, 9 k-points, spin-polarised): 16 to 17 s each on 4 vCPUs (AMD EPYC).", "PBEsol+U search for the lowest filling of the orbitals (36 atoms, 9 k-points, spin-polarised, light settings): 3.8 min on 4 vCPUs (AMD EPYC).", "r²SCAN+U single point with independent-particle optics (36 atoms, 98 k-points, 243 bands, k·p interpolation between the k-points, spin-polarised): 79 s on 16 vCPUs (AMD EPYC).", "r²SCAN+U single point with independent-particle optics (36 atoms, 98 k-points, 1 k-point for the optics, 61 empty bands, spin-polarised): 56 s on 16 vCPUs (AMD EPYC).", "Together these used 2.2 vCPU-hours."]}}